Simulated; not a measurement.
{"formula": "Y2Rh2Al", "space_group": "C2/c", "property": "plasma frequency and Fermi velocity", "method": {"name": "r²SCAN", "program": "The DFT code and BoltzTraP2 26.3.1", "known_error": "In our tests on 28 metals, its plasma frequencies missed the measured ones by 13% in the median and were mostly too high, most of all in the magnets Fe and FeSn, at 1.7 and 2.6 times the measured."}, "notes": ["BoltzTraP2 interpolated the bands from 2108 irreducible k-points. The sums over the Fermi surface are at 300 K, without spin–orbit coupling. The plasma frequency is Drude's, unscreened. All electrons are taken to have one mean free path λ, which isn't calculated. Correlations that make electrons heavier are left out."], "caution": "The crystal's structure or ground state is in some doubt; see the notes after the results.", "structure": {"cell": {"a": 10.107, "b": 5.465, "c": 7.528, "beta": 104.1}, "sites": [["Y", "8f", 0.1472, 0.145, 0.1492], ["Rh", "8f", 0.1313, 0.3629, 0.5064], ["Al", "4e", 0, 0.6299, 0.25]], "relaxed_in": "r²SCAN", "starting_structure": "a calculated one from the Alexandria database"}, "values": {"plasma_frequency_eV": 2.47, "rms_fermi_velocity_1e5_m_per_s": 3.14, "resistivity_times_mean_free_path_1e-16_ohm_m2": 27.9, "lowest_plasma_frequency_eV": 1.77, "highest_plasma_frequency_eV": 2.98, "resistivity_times_mean_free_path_along_best_axis_1e-16_ohm_m2": 20.0, "resistivity_times_mean_free_path_along_worst_axis_1e-16_ohm_m2": 45.6}, "ground_state": {"method": "r²SCAN", "program": "dft", "energy_above_hull_meV_per_atom": 11, "magnetic_order": "none"}, "notes_on_the_results": {"notes": ["The plasma frequency is 2.98 eV at 6° from the normal to the ab plane, 2.50 along b and 1.77 at 6° from a, with a root mean square of 2.47. On their own k-mesh, these sums have 0.48 states per eV and atom at the Fermi level.", "The resistivity times λ is 20.0 × 10⁻¹⁶ Ω m² at 5° from the normal to the ab plane, 27.9 along b and 45.6 at 5° from a, with a harmonic mean of 27.9.", "The remaining notes are on the crystal's structure and ground state.", "The crystal lies 11 meV per atom above another structure of this formula, one from Alexandria in space group Immm."]}, "run_times": {"this_property": ["r²SCAN single point with band energies, 8 runs (10 atoms, 240 k-points): from 11 s (bands at 113 k-points) to 29 s (bands at 1,054 k-points) on 16 vCPUs (AMD EPYC), summing to 2.7 min.", "BoltzTraP2, band interpolation and Boltzmann transport, 4 runs (10 atoms, 7 bands): from 3 s (113 irreducible k-points) to 28 s (2,108 irreducible k-points) on 4 vCPUs (AMD EPYC), summing to 42 s.", "Together these used 46 vCPU-minutes."]}}